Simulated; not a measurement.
{"formula": "Nb2Cu3Zn", "space_group": "P6_3/mmc", "property": "plasma frequency and Fermi velocity", "method": {"name": "r²SCAN", "program": "The DFT code and BoltzTraP2 26.3.1", "known_error": "In our tests on 28 metals, its plasma frequencies missed the measured ones by 13% in the median and were mostly too high, most of all in the magnets Fe and FeSn, at 1.7 and 2.6 times the measured."}, "notes": ["BoltzTraP2 interpolated the bands from 1596 irreducible k-points. The sums over the Fermi surface are at 300 K, without spin–orbit coupling. The plasma frequency is Drude's, unscreened. All electrons are taken to have one mean free path λ, which isn't calculated. Correlations that make electrons heavier are left out.", "These are the figures of the magnetic order that is given, and can change much with that order.", "The remaining notes are on the crystal's structure and ground state.", "r²SCAN can give a metal moments that are too large, or that the real one lacks, and can choose the wrong order."], "values": {"plasma_frequency_eV": 3.31, "rms_fermi_velocity_1e5_m_per_s": 2.84, "resistivity_times_mean_free_path_1e-16_ohm_m2": 14.6, "lowest_plasma_frequency_eV": 2.94, "highest_plasma_frequency_eV": 3.48, "resistivity_times_mean_free_path_along_best_axis_1e-16_ohm_m2": 12.9, "resistivity_times_mean_free_path_along_worst_axis_1e-16_ohm_m2": 20.1, "spin_polarisation_of_current_percent": 1}, "structure": {"cell": {"a": 4.946, "c": 7.881}, "sites": [["Nb", "4f", "1/3", "2/3", 0.0624], ["Cu", "6h", 0.8294, 0.6588, 0.25], ["Zn", "2a", 0, 0, 0]], "relaxed_in": "r²SCAN", "starting_structure": "a calculated one from the Alexandria database"}, "ground_state": {"method": "r²SCAN", "program": "dft", "energy_above_hull_meV_per_atom": 65, "magnetic_order": "ferromagnetic"}, "notes_on_the_results": {"notes": ["The plasma frequency is 3.48 eV in the ab plane and 2.94 along c, with a root mean square of 3.31.", "The resistivity times λ is 12.9 × 10⁻¹⁶ Ω m² in the ab plane and 20.1 along c, with a harmonic mean of 14.6.", "The mean plasma frequency is 2.36 eV for the majority spin and 2.32 eV for the minority spin, which add in squares. In these sums the two spins have 0.19 and 0.53 states per eV and atom, with root-mean-square velocities of 3.91 and 2.33 × 10⁵ m/s. With one relaxation time, the current's spin polarisation is 1%, in favour of the majority spin."]}, "run_times": {"this_property": ["r²SCAN single point with band energies, 13 runs (12 atoms, 700 k-points, spin-polarised): from 14 s (bands at 105 k-points) to 73 s (bands at 320 k-points) on 16 vCPUs, summing to 9.2 min.", "BoltzTraP2, band interpolation and Boltzmann transport, 5 runs (12 atoms, 17 bands): from 6 s (56 irreducible k-points) to 37 s (1,596 irreducible k-points) on 4 vCPUs (AMD EPYC), summing to 67 s.", "Together these used 2.5 vCPU-hours."]}}